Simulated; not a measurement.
{"material": "amorphous SiO₂/largely crystalline HfO₂ with an oxide layer of Sc, at 10.9×10¹⁴ cations/cm²", "family": "thinner and thicker dipole layers between amorphous silica and largely crystalline hafnia", "design": {"dopant": "Sc", "codopant": null, "share": 50, "cations": 12}, "added_cations_1e14_per_cm2": {"Sc": 10.88}, "method": "Learned potentials made this structure. NEP89 quenched the two films, and PET-MAD relaxed them, and then, with every mass set to 25 u, melted the middle of the stack at 5000 K, held it at 3200 K for 4.5 ps, cooled it to 1400 K in 9 ps and then to 100 K, and relaxed it. r²SCAN at 500 eV (PAW, Γ point, dipole correction) then relaxed it for up to 12 steps, towards 0.12 eV/Å. Atoms tagged 0 stayed where the potentials put them, and those tagged 2 moved as one body. The undoped stacks' and crystalline oxides' values were calculated beforehand in the DFT code, with the same PAW files. A threshold shift is the vacuum step of a blank, which is the same stack with a layer of HfO₂, less this stack's. The blank's layer has as many cations as this one. What HSE06 adds to the blank is taken from a blank with eight. No cell was tested for whether bonds still join the silica to the hafnia.", "check_against_measurements": "At this dose the method failed its check. With La, Al and Y, mean shifts from the blank were 0.37 V off, where predicting no shift gives 0.29, though the three came out in the measured order. From the stack with no layer, which wasn't the check's zero, they were 0.20 V off. The measured values were interpolated or scaled from other doses, and the other elements and quantities are unchecked at this one. Measured with Sc alone, in other stacks: −0.05 V for a whole film of its oxide, with fixed charge taken out (Adachi et al., ECS Transactions 11(4), 157, 2007).", "limits": "There is no silicon channel, gate metal or fixed charge, and the layer was put at the interface by hand. The potentials have no explicit long-range electrostatics. PET-MAD's energies favour large dipoles more than r²SCAN's do, so it probably exaggerates differences between layers. The slab's free faces can set its gap. The melt's height is fixed by an assumed volume for each oxide, which the added thickness mostly repeats.", "note": "This is one small glass. Its step scatters from glass to glass by 0.6 to 1.2 V, depending on the layer, so only the mean of many is a prediction. A state's shares are as the DFT code divides it among the atoms, and another division would give other shares.", "zero_of_the_shifts": "The blank only adds HfO₂ to HfO₂, which should shift nothing, yet its vacuum step lies 0.41 ± 0.05 V from that of the stack with no layer, for an unknown cause. So the zero of these shifts is unsure by about that much, and those from the blank were mostly more negative than the measured ones. This layer's mean shift is negative from the blank and positive from the stack with no layer, so the calculation doesn't show which way it moves a threshold.", "threshold_shift_of_all_cells_V": {"mean": -0.152, "standard_error": 0.078, "cells": 127, "mean_from_the_stack_with_no_layer": 0.263}, "r2SCAN": {"vacuum_step_hafnia_less_silica_eV": -3.138, "slab_gap_eV": 2.612, "highest_filled_state_shares": {"O": 0.95, "Si": 0.03, "Hf": 0.0, "Sc": 0.02}, "lowest_empty_state_shares": {"O": 0.37, "Si": 0.0, "Hf": 0.53, "Sc": 0.1}, "threshold_shift_V": 2.09, "largest_force_left_eV_per_angstrom": 0.068, "dopants": {"Sc": {"effective_coordination_number": 5.07, "oxygen_bond_angstrom": 2.097, "share_of_its_oxygens_on_Si": 0.6, "share_of_its_oxygens_on_Hf": 0.55}}, "Si_O_Si_bridges": 35, "oxygens_on_one_Si": 27, "O_O_bonds": 0}, "structure_from_the_learned_potentials": {"cell_angstrom": [10.5, 10.5, 30.0], "elements": "O O Si O O Si O O O O Si Si O Si O O Si Si Si O Si O O O Si Si O O O O Si Si O O O O Si O O O O O Si O Si Si O Si O O O O Si O O O O O O O O Si O Si Si Si O O Si O O O O O Hf O O O O O O Hf Hf Hf Hf O Hf Hf O O O O O O O Hf O Hf O O O O O O Hf O Hf Hf O O Hf O Hf O O O O O Hf Hf Hf O O Hf O O O Hf O O O Hf Hf O O Hf O O O O Hf Hf O O O Sc O O O Sc O O Sc O Sc O Sc Sc O Sc O O Sc O O Sc Sc Sc Sc O O O O O", "tags": "100111001101111001110010100101000110100000010100001100010110011111110101211221212111122111112222212112211222112221221111111122221112212212112222111111111111111111111111111111", "positions_angstrom": [[7.267, 1.987, 11.801], [4.109, 6.675, 7.61], [1.584, 4.051, 8.133], [9.405, 9.343, 12.415], [6.15, 4.996, 11.663], [8.693, 2.292, 11.065], [2.352, 7.379, 5.856], [8.678, 5.124, 7.75], [3.842, 1.286, 18.649], [8.648, 3.342, 9.816], [1.629, 8.667, 6.577], [9.684, 4.376, 12.872], [0.398, 6.786, 14.576], [1.514, 8.73, 9.754], [5.174, 0.223, 10.418], [1.655, 8.47, 8.203], [7.398, 9.168, 8.666], [1.899, 7.491, 14.418], [9.324, 9.85, 10.892], [5.716, 4.295, 14.726], [3.836, 0.393, 6.435], [2.869, 3.189, 7.665], [6.77, 9.851, 13.896], [0.127, 3.354, 7.969], [3.548, 2.848, 11.337], [7.943, 5.652, 6.386], [7.91, 9.407, 5.566], [0.099, 9.387, 10.018], [6.96, 10.434, 7.746], [1.732, 7.51, 10.753], [5.672, 6.67, 8.029], [6.789, 10.482, 6.125], [5.194, 10.15, 5.885], [2.898, 9.596, 10.062], [1.428, 9.05, 14.147], [5.534, 3.272, 6.791], [0.288, 5.308, 15.475], [0.074, 8.82, 6.089], [6.182, 8.06, 8.725], [6.534, 6.389, 6.698], [7.602, 4.289, 5.514], [2.514, 9.981, 6.183], [3.943, 3.288, 6.435], [2.953, 1.654, 10.403], [9.007, 8.393, 6.292], [6.342, 8.267, 13.647], [3.984, 0.674, 8.04], [2.973, 6.073, 6.604], [8.116, 2.613, 7.416], [3.692, 1.853, 5.681], [2.492, 3.652, 12.33], [1.654, 4.443, 9.702], [9.042, 3.619, 8.264], [3.614, 4.779, 5.781], [7.008, 1.477, 5.48], [4.051, 6.347, 10.76], [8.846, 6.849, 5.739], [4.658, 2.291, 12.418], [3.469, 10.156, 12.804], [8.65, 8.45, 7.89], [5.913, 5.393, 8.998], [3.781, 0.454, 9.657], [9.397, 0.934, 10.628], [2.561, 10.271, 14.124], [5.234, 2.914, 15.437], [5.141, 5.189, 10.439], [5.478, 8.453, 12.316], [4.306, 3.803, 10.287], [7.038, 2.917, 6.25], [7.913, 9.42, 10.171], [1.665, 5.462, 7.355], [6.113, 1.784, 14.599], [0.772, 6.188, 24.513], [1.846, 4.706, 15.707], [3.188, 4.185, 20.471], [8.412, 7.929, 22.504], [5.691, 0.933, 22.699], [10.393, 5.497, 11.993], [8.456, 2.677, 24.459], [6.147, 9.904, 16.931], [0.766, 2.688, 24.518], [4.484, 8.139, 16.618], [5.606, 10.183, 18.89], [7.336, 3.155, 17.861], [8.939, 6.34, 17.523], [0.764, 9.69, 24.519], [7.164, 4.428, 24.086], [8.416, 4.634, 20.428], [7.315, 9.558, 19.958], [4.532, 9.91, 20.737], [7.683, 6.491, 19.381], [9.31, 4.181, 18.626], [8.412, 4.426, 22.501], [8.456, 9.674, 24.465], [5.691, 4.433, 22.696], [1.914, 7.939, 24.09], [0.441, 0.936, 22.702], [2.989, 0.876, 20.427], [3.162, 7.944, 22.503], [4.322, 2.671, 20.887], [9.711, 8.016, 18.666], [8.412, 0.925, 22.506], [5.691, 7.936, 22.698], [1.978, 9.702, 20.122], [7.231, 0.388, 15.595], [0.439, 7.938, 22.703], [4.576, 2.684, 22.985], [7.162, 7.929, 24.089], [1.728, 1.118, 14.573], [6.972, 1.407, 19.099], [1.912, 0.938, 24.093], [8.461, 6.173, 24.459], [9.827, 2.683, 22.988], [9.376, 2.755, 20.788], [6.015, 2.682, 24.513], [3.207, 9.69, 24.464], [8.328, 1.879, 16.574], [1.705, 2.491, 20.481], [0.463, 2.931, 18.955], [2.874, 0.784, 16.881], [8.641, 8.042, 20.349], [3.691, 9.554, 17.877], [2.726, 6.939, 13.17], [8.541, 0.806, 20.27], [3.162, 4.436, 22.5], [3.212, 6.188, 24.454], [3.21, 2.691, 24.462], [9.829, 6.182, 22.987], [2.27, 7.29, 18.881], [0.412, 6.156, 17.032], [4.281, 5.947, 20.549], [9.825, 9.685, 22.991], [7.161, 0.928, 24.091], [8.295, 7.42, 16.081], [6.018, 6.182, 24.51], [4.579, 6.185, 22.982], [9.614, 6.203, 20.934], [0.441, 4.433, 22.702], [2.023, 4.404, 18.855], [1.198, 10.106, 17.076], [1.917, 4.436, 24.088], [4.575, 9.686, 22.989], [6.014, 9.681, 24.517], [3.162, 0.942, 22.507], [9.202, 5.013, 15.868], [5.801, 5.965, 18.77], [6.671, 4.129, 19.624], [8.171, 4.593, 13.47], [9.689, 2.929, 12.17], [7.389, 5.764, 15.022], [7.691, 7.362, 13.591], [9.701, 9.719, 20.891], [2.085, 3.154, 14.291], [5.577, 7.669, 14.975], [6.437, 3.533, 12.844], [9.848, 1.139, 18.759], [1.746, 5.522, 11.267], [5.512, 0.412, 12.313], [4.416, 6.19, 17.322], [1.065, 8.815, 18.588], [5.679, 2.74, 16.983], [3.659, 2.52, 15.527], [10.184, 0.864, 16.663], [3.596, 10.031, 15.406], [9.107, 10.128, 15.411], [3.619, 8.063, 11.68], [3.576, 8.057, 20.122], [9.342, 8.485, 14.161], [2.397, 5.83, 17.381], [2.685, 7.442, 15.858], [5.328, 8.031, 18.839], [7.087, 5.16, 17.215], [1.208, 2.186, 17.253], [0.206, 4.127, 14.172]]}, "structure_after_r2SCAN": {"cell_angstrom": [10.5, 10.5, 30.0], "elements": "O O Si O O Si O O O O Si Si O Si O O Si Si Si O Si O O O Si Si O O O O Si Si O O O O Si O O O O O Si O Si Si O Si O O O O Si O O O O O O O O Si O Si Si Si O O Si O O O O O Hf O O O O O O Hf Hf Hf Hf O Hf Hf O O O O O O O Hf O Hf O O O O O O Hf O Hf Hf O O Hf O Hf O O O O O Hf Hf Hf O O Hf O O O Hf O O O Hf Hf O O Hf O O O O Hf Hf O O O Sc O O O Sc O O Sc O Sc O Sc Sc O Sc O O Sc O O Sc Sc Sc Sc O O O O O", "tags": "100111001101111001110010100101000110100000010100001100010110011111110101211221212111122111112222212112211222112221221111111122221112212212112222111111111111111111111111111111", "positions_angstrom": [[7.465, 1.993, 11.805], [4.109, 6.675, 7.61], [1.584, 4.051, 8.133], [9.534, 9.54, 12.364], [6.308, 5.071, 11.643], [8.874, 2.328, 11.041], [2.352, 7.379, 5.856], [8.678, 5.124, 7.75], [4.414, 1.614, 18.464], [8.711, 3.408, 9.841], [1.629, 8.667, 6.577], [9.956, 4.373, 12.878], [0.755, 6.962, 14.452], [1.573, 8.746, 9.751], [5.253, 0.214, 10.325], [1.655, 8.47, 8.203], [7.398, 9.168, 8.666], [2.228, 7.717, 14.371], [9.393, 9.92, 10.816], [5.966, 4.607, 14.617], [3.836, 0.393, 6.435], [2.869, 3.189, 7.665], [7.069, 10.061, 13.815], [0.127, 3.354, 7.969], [3.727, 2.875, 11.369], [7.943, 5.652, 6.386], [7.91, 9.407, 5.566], [0.127, 9.338, 9.984], [6.96, 10.434, 7.746], [1.882, 7.573, 10.781], [5.672, 6.67, 8.029], [6.789, 10.482, 6.125], [5.194, 10.15, 5.885], [2.922, 9.668, 10.053], [1.695, 9.264, 14.13], [5.534, 3.272, 6.791], [0.631, 5.512, 15.363], [0.074, 8.82, 6.089], [6.182, 8.06, 8.725], [6.534, 6.389, 6.698], [7.602, 4.289, 5.514], [2.514, 9.981, 6.183], [3.943, 3.288, 6.435], [3.08, 1.704, 10.45], [9.007, 8.393, 6.292], [6.658, 8.474, 13.551], [3.984, 0.674, 8.04], [2.973, 6.073, 6.604], [8.116, 2.613, 7.416], [3.692, 1.853, 5.681], [2.71, 3.731, 12.354], [1.715, 4.431, 9.696], [9.042, 3.619, 8.264], [3.614, 4.779, 5.781], [7.008, 1.477, 5.48], [4.165, 6.399, 10.786], [8.846, 6.849, 5.739], [4.887, 2.344, 12.402], [3.691, 10.317, 12.73], [8.65, 8.45, 7.89], [5.913, 5.393, 8.998], [3.828, 0.496, 9.643], [9.537, 0.995, 10.489], [2.854, 10.459, 14.077], [5.608, 3.252, 15.427], [5.247, 5.237, 10.464], [5.719, 8.654, 12.268], [4.407, 3.86, 10.31], [7.038, 2.917, 6.25], [7.946, 9.49, 10.161], [1.665, 5.462, 7.355], [6.525, 2.148, 14.607], [1.362, 6.566, 24.312], [2.236, 5.01, 15.549], [3.715, 4.558, 20.28], [9.002, 8.307, 22.303], [6.282, 1.312, 22.498], [10.679, 5.499, 12.032], [9.047, 3.055, 24.257], [6.617, 10.305, 16.764], [1.357, 3.066, 24.317], [4.851, 8.422, 16.506], [6.158, 10.539, 18.71], [7.842, 3.501, 17.696], [9.315, 6.734, 17.312], [1.355, 10.069, 24.318], [7.755, 4.806, 23.884], [8.96, 5.004, 20.225], [7.843, 9.94, 19.812], [5.105, 10.274, 20.563], [8.166, 6.833, 19.259], [9.776, 4.475, 18.428], [9.003, 4.804, 22.299], [9.047, 10.052, 24.263], [6.282, 4.812, 22.494], [2.504, 8.317, 23.889], [1.032, 1.314, 22.501], [3.578, 1.258, 20.247], [3.752, 8.323, 22.302], [4.879, 3.065, 20.691], [10.117, 8.386, 18.444], [9.002, 1.304, 22.305], [6.282, 8.315, 22.496], [2.537, 10.105, 20.045], [7.698, 0.691, 15.392], [1.03, 8.316, 22.502], [5.167, 3.062, 22.784], [7.753, 8.307, 23.887], [2.05, 1.31, 14.603], [7.517, 1.774, 18.931], [2.502, 1.316, 23.892], [9.052, 6.551, 24.258], [10.418, 3.061, 22.786], [9.962, 3.115, 20.607], [6.606, 3.06, 24.312], [3.798, 10.068, 24.262], [8.786, 2.188, 16.415], [2.258, 2.825, 20.284], [0.969, 3.263, 18.779], [3.334, 1.06, 16.78], [9.122, 8.393, 20.157], [4.169, 9.841, 17.829], [3.119, 7.2, 13.176], [9.094, 1.165, 20.072], [3.753, 4.815, 22.298], [3.803, 6.567, 24.253], [3.8, 3.07, 24.26], [10.42, 6.561, 22.785], [2.624, 7.699, 18.764], [0.761, 6.342, 16.913], [4.81, 6.315, 20.371], [10.416, 10.064, 22.789], [7.751, 1.307, 23.889], [8.753, 7.828, 15.858], [6.609, 6.56, 24.308], [5.17, 6.563, 22.78], [10.176, 6.579, 20.736], [1.032, 4.811, 22.5], [2.455, 4.782, 18.741], [1.638, 10.449, 17.045], [2.507, 4.814, 23.887], [5.165, 10.064, 22.787], [6.605, 10.06, 24.315], [3.753, 1.321, 22.305], [9.51, 5.345, 15.706], [6.267, 6.302, 18.62], [7.213, 4.477, 19.482], [8.434, 4.644, 13.424], [9.896, 2.925, 12.161], [7.688, 5.989, 14.849], [7.977, 7.532, 13.448], [10.28, 10.049, 20.66], [2.433, 3.36, 14.317], [5.949, 7.887, 14.916], [6.677, 3.618, 12.806], [10.367, 1.466, 18.569], [1.978, 5.565, 11.184], [5.775, 0.476, 12.154], [4.77, 6.504, 17.273], [1.422, 9.27, 18.618], [6.085, 3.266, 16.959], [4.069, 2.733, 15.5], [10.684, 1.199, 16.384], [3.946, 10.234, 15.322], [9.571, 10.449, 15.229], [3.834, 8.212, 11.591], [4.072, 8.468, 19.849], [9.689, 8.685, 14.099], [2.753, 6.184, 17.266], [3.015, 7.734, 15.809], [5.882, 8.369, 18.633], [7.497, 5.583, 17.066], [1.713, 2.536, 17.08], [0.477, 4.162, 14.212]]}, "run_times": ["melt and quench of 2 cells with the learned potential PET-MAD, 64 runs (174 atoms): 2,165 to 7,647 s each on 4 vCPUs (AMD EPYC, Intel Xeon).", "r²SCAN relaxation, 128 runs (174 atoms): 92 to 1,336 s each on 16 vCPUs (AMD EPYC, Intel Xeon).", "HSE06 single point, 4 runs (174 atoms): 486 to 856 s each on 16 vCPUs (AMD EPYC, Intel Xeon)."]}